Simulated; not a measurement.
{"formula": "Cs7Np3O6Cl12", "space_group": "I-43d", "property": "a calculation that gave no result", "of": {"calculation": "a slab", "settings": {"faces": 3, "most_electrons": 2100, "hybrid_electrons": 1200, "states": true, "thickness": 12, "hybrid": false}, "face": "(1 0 0)", "cut": "2 of 2"}, "method": {"name": "a slab, for the crystal as relaxed in r²SCAN+rVV10", "program": "dft"}, "notes": ["The remaining notes are on the crystal's structure and ground state.", "A partly filled 5f shell has several states in r²SCAN, and a calculation can end in one that is up to 0.1 eV per atom above the lowest, with another gap and another ranking of the magnetic orders.", "The ground state's moments on neptunium are the spins alone, without the orbital moments that spin–orbit coupling brings. The real moments on neptunium, and their order, may be quite different, or they may vanish.", "r²SCAN+rVV10 can give a metal moments that are too large, or that the real one lacks, and can choose the wrong order."], "caution": "The crystal's structure or ground state is in some doubt; see the notes after the results.", "structure": {"cell": {"a": 14.884}, "sites": [["Cs", "12a", 0.375, 0, 0.25], ["Cs", "16c", 0.1001, 0.1001, 0.1001], ["Np", "12b", 0.875, 0, 0.25], ["O", "24d", 0.7556, 0, 0.25], ["Cl", "48e", 0.0602, 0.4202, 0.8709]], "relaxed_in": "r²SCAN+rVV10", "starting_structure": "a calculated one from the Materials Project"}, "ground_state": {"method": "r²SCAN+rVV10", "program": "dft", "energy_above_hull_meV_per_atom": 0, "magnetic_order": "ferromagnetic", "kind_of_order_is_decided_in_this_method": false}, "notes_on_the_results": {"notes": ["The slab of (1 0 0) gave no values. A run needed more time or memory than it was given.", "The remaining notes are on the crystal's structure and ground state.", "The magnetic order is undecided, since the lowest states are too close to rank with confidence.", "A distortion to a lower symmetry shifts atoms by up to 0.05 Å, which is averaged out in the structure that is given.", "The ground state's Fermi level lies less than 0.1 eV above a gap of about 0.6 eV, with 2 electrons between them for every 56 atoms, and about 0.1 eV below a gap of about 0.3 eV, with 6 holes between them for every 56 atoms. r²SCAN puts the filled 5f levels of neptunium too high and the empty ones too low, which can close a gap, and then makes its magnetic order unreliable. Such salts are usually insulators, so the real crystal may well have a gap."]}, "run_times": {"this_calculation": ["The learned potential PET-OMat, first guess at the structure, which DFT may not use (56 atoms): 10 s on 4 vCPUs (AMD EPYC).", "The learned potential PET-OMat, screening and relaxations of candidate slabs, 6 runs: from 11 s (at most 96 atoms) to 14 min (at most 171 atoms, 6 faces) on 16 vCPUs, summing to 29 min.", "r²SCAN+rVV10 relaxation in a fixed cell (56 atoms, 9 k-points, spin-polarised, cell with vacuum, 12 steps): 2.2 h on 16 vCPUs (AMD EPYC).", "r²SCAN+rVV10 single point, with its SCF unconverged (56 atoms, 25 k-points, spin-polarised, cell with vacuum): 77 min on 32 vCPUs (Intel Xeon).", "r²SCAN+rVV10 single point, 2 runs (56 atoms, spin-polarised): 2.4 h (175 k-points) and 2.6 h (25 k-points, cell with vacuum) on 32 vCPUs.", "r²SCAN+rVV10 relaxation in a fixed cell, with its SCF unconverged, 5 runs (112 atoms, spin-polarised, cell with vacuum): from 43 min to 3.2 h (both of those: 9 k-points) on 32 vCPUs, summing to 10 h.", "r²SCAN+rVV10 relaxation in a fixed cell, out of memory, 5 runs (112 atoms, spin-polarised, cell with vacuum): from 5 s (6 k-points) to 29 s (9 k-points) on 32 vCPUs (Intel Xeon), summing to 53 s.", "r²SCAN+rVV10 relaxation in a fixed cell, unfinished, 2 runs (112 atoms, 6 k-points, spin-polarised, cell with vacuum): 8.9 to 9.2 h each on 32 vCPUs (Intel Xeon).", "Together these used 1154 vCPU-hours."]}}